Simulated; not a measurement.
{"step": "CH3CHC(O)CCHCHC* → CH3CC(O)CCHCHC* + H*", "face": "Ir(111)", "about": "Part of a network of reactions for the thermal atomic layer deposition of Ir on itself. The slab was cut from the crystal at rev-vdW-DF2's lattice (a = 3.859 Å), and is 11.1 Å thick, with its lowest 67% of atoms held. In rev-vdW-DF2's tests of this slab with Cl, CO and an adatom, a finer k-mesh than the energies' moved an energy of adsorption by up to 0.02 eV (1.0%), a wider cell (where the site was the same) by 0.05 eV (2.3%), and more held layers by 0.06 eV (2.9%), where the percentages are of those energies' mean size.", "method": "Plane-wave PAW DFT in our DFT code. rev-vdW-DF2 made the structures and vibrations, from starts that learned potentials proposed, and r²SCAN+rVV10, optB88-vdW and RPBE are single points on those structures. optB88-vdW is close kin to rev-vdW-DF2, so their agreement shows little, and RPBE has no dispersion, so it binds large fragments too weakly. A star marks what is adsorbed. Each fragment is alone in its cell on a clean face, where a film that grows is crowded and rough. Energies are electronic, with no zero-point energy unless they say so. The slab is Ir96, with its lowest 64 atoms held, in a cell of 1.03 nm² by 27.5 Å, with a dipole correction. Its k-mesh is 2×2 shifted for structures and 3×3 shifted for energies, which are extrapolated from a Gaussian smearing of 0.2 eV. Each energy had a search for lower electronic states. rev-vdW-DF2's also tested for a magnet, and the other methods have spin only where it found one. Wavenumbers are with the slab held still, so by the reduced mass the stretch of a bond to one of its atoms is too low, by up to about half where that atom is much the lighter. Reactants and products are each at their lowest found, and apart, from runs that aren't among those timed here. Atoms count as bonded within 1.22 times the sum of their covalent radii plus 0.1 Å, and hollows of different stacking aren't told apart.", "search": "The learned potential PET-MAD began 18 scans and 40 guesses with the bonds half made, and refined the lowest, which it also tried at 24 other places. Another learned potential climbed from 32 copies of the lowest tops. DFT tried 3 of the lowest paths, and a lower one may exist. Moves between sites and conformers are taken to be faster than the step. One calculator jumped between all these structures, which is the likely cause of any warning on its trajectory's energy.", "known_errors": ["Against 15 barriers of small molecules on Ru, Rh, Ir and NiAl, derived from measurements (three are those of functionals that match molecular beams, one of them RPBE), the mean absolute error was 0.41 eV (46% of the mean size) in rev-vdW-DF2, 0.50 (55%) in r²SCAN+rVV10, 0.35 (39%) in optB88-vdW and 0.16 (18%) in RPBE. On average rev-vdW-DF2 put the 7 from the gas 0.56 eV (77%) too low, the 5 splittings on the surface 0.29 eV (31%) too low and the 3 recombinations 0.28 eV (22%) too high. In rev-vdW-DF2, 29 differences between them of over 0.2 eV (0.87 on average) were 58% off, and 86% had the right sign. So rev-vdW-DF2 missed our pass mark (0.2 eV and 25%, with differences under 50% off and 85% right in sign). RPBE met it. Trends between faces are barely tested. No measured case had a halogen, a precursor or a large ligand, or was on Mo or a silicide.", "A random 162 steps were searched again on PET-MAD alone, about three times as hard and from another seed. In rev-vdW-DF2 its top was over 0.1 eV lower (about 14% of a typical barrier) in 24, and that much higher in 11. Only 10 of the lower ones were converged saddles that lead to the products, and those were at most 0.5 eV lower.", "As a test of the program alone, VASP made r²SCAN+rVV10 single points on the same structures for 1099 steps of smaller fragments without spin. Its barriers differed from our DFT code's by a mean 0.004 eV (0.6% of their mean size), and by at most 0.03."], "outcome": "The top is a saddle that was converged on DFT's forces, with a negative curvature along its mode. DFT relaxations from its two sides gave the structures before and after it. Those could stop at 0.05 eV/Å, so either may be a shelf and no true minimum.", "top_above_the_reactants_eV": {"rev-vdW-DF2": 0.51, "r²SCAN+rVV10": 0.55, "optB88-vdW": 0.58, "RPBE": 0.43, "range": "0.15 eV, 29% of their mean size (0.07 eV without RPBE)"}, "reaction_energy_eV": {"rev-vdW-DF2": -0.09, "r²SCAN+rVV10": -0.12, "optB88-vdW": 0.07, "RPBE": -0.05, "range": "0.19 eV, of values near zero (0.19 eV without RPBE)", "signs": "differ"}, "rates": {"about": "By transition-state theory, at kT/h over the highest in free energy of the top and the two sides, with no tunnelling, diffusion or count of equivalent paths. Where two fragments meet, a constant is per site, and is to be multiplied by both coverages. The adsorbate's atoms vibrate harmonically on a rigid slab, with imaginary modes and those under 50 cm⁻¹ raised to that, which understates the entropy of what is loosely bound.", "°C": [200, 300, 400], "forward": {"rev-vdW-DF2_zero_point_change_to_the_top_eV": -0.15, "rev-vdW-DF2_prefactor_over_the_top_at_300_°C_per_s": "1.6e+13", "log10_rate_constant_per_s": {"rev-vdW-DF2": [9.3, 10.1, 10.6], "r²SCAN+rVV10": [8.9, 9.7, 10.3], "optB88-vdW": [8.6, 9.4, 10.1], "RPBE": [10.2, 10.8, 11.2], "range": [1.6, 1.4, 1.1], "range_without_RPBE": [0.7, 0.7, 0.5]}}, "backward": {"rev-vdW-DF2_zero_point_change_to_the_top_eV": -0.01, "rev-vdW-DF2_prefactor_over_the_top_at_300_°C_per_s": "1.1e+13", "log10_rate_constant_per_s": {"rev-vdW-DF2": [6.7, 7.8, 8.6], "r²SCAN+rVV10": [6.0, 7.2, 8.1], "optB88-vdW": [7.6, 8.6, 9.3], "RPBE": [8.0, 8.9, 9.6], "range": [2.0, 1.7, 1.5], "range_without_RPBE": [1.6, 1.4, 1.2]}}}, "in_rev-vdW-DF2": {"apart": {"CH3CHC(O)CCHCHC*": "C to 3 Ir; C to 1 Ir (×3); O to 1 Ir", "CH3CC(O)CCHCHC*": "C to 3 Ir; C to 1 Ir (×2); C to 2 Ir (×2)", "H*": "H to 1 Ir"}, "along_the_path": {"before": {"eV_against_the_top_on_the_structures_mesh": -0.22, "parting_C9–H10_Å": 1.11, "bonded": "C to 3 Ir; C to 1 Ir (×3)"}, "top": {"eV_against_the_top_on_the_structures_mesh": 0.0, "parting_C9–H10_Å": 1.5, "bonded": "C to 3 Ir; C to 1 Ir (×2); C to 2 Ir; H to 1 Ir"}, "after": {"eV_against_the_top_on_the_structures_mesh": -0.47, "parting_C9–H10_Å": 2.81, "bonded": "C to 3 Ir; C to 1 Ir (×2); C to 2 Ir; H to 2 Ir"}}, "at_the_top": {"bonds_to_the_slab_Å": {"C1–Ir(s)": [1.99, 2.01, 2.09], "C2–Ir(s)": [2.29], "C6–Ir(s)": [2.0], "C9–Ir(s)": [2.12, 2.28], "H10–Ir(s)": [1.66]}, "own_bonds_Å": {"C1–C2": 1.44, "C2–C4": 1.45, "C4–C6": 1.37, "C6–C7": 1.49, "C7–O8": 1.22, "C7–C9": 1.53, "C9–C11": 1.52}, "bader_charge_e": -0.64, "bader_charges_e": {"C1": -0.38, "C2": -0.05, "C4": 0.01, "C6": -0.17, "C7": 0.96, "O8": -1.06, "C9": -0.21, "C11": 0.03}, "work_function_eV": {"clean": 5.75, "with_it": 5.41}, "d_band_centre_of_the_bonded_atoms_when_clean_eV": -2.13, "largest_move_of_a_slab_atom_Å": 0.14, "wavenumbers_cm-1": "669i 77 134 156 170 228 248 278 318 343 361 385 422 450 503 531 587 648 678 718 818 856 884 972 984 1026 1043 1135 1169 1243 1308 1332 1364 1402 1477 1625 1941 2756 2949 3013 3028 3042", "structure_Å": "C1 0.00 0.00 1.27; C2 -0.14 1.04 2.25; H3 0.75 1.26 2.85; C4 -1.42 1.45 2.79; H5 -1.47 1.65 3.87; C6 -2.56 1.63 2.04; C7 -3.85 1.95 2.69; O8 -4.13 1.61 3.83; C9 -4.86 2.75 1.87; H10 -4.00 3.98 1.80; C11 -5.98 3.29 2.74; H12 -6.67 3.96 2.19; H13 -6.57 2.45 3.13; H14 -5.58 3.86 3.59; Ir(s) -1.37 -0.78 0.04; Ir(s) 1.46 -0.75 0.11; Ir(s) 0.08 1.70 0.06; Ir(s) -2.65 1.62 0.04; Ir(s) -4.04 4.00 0.14; Ir(s) -5.39 1.66 0.12"}}, "run_times": ["a search for a fragment's poses with the learned potential PET-MAD (110 atoms): 972 s on 16 vCPUs (AMD EPYC).", "a search for a step's saddles with the learned potential PET-MAD (110 atoms): 770 s on 16 vCPUs (AMD EPYC).", "rev-vdW-DF2 search for a saddle and its ends in our DFT code, with the learned potential PET-MAD choosing the steps (110 atoms): 1,924 s on 16 vCPUs (AMD EPYC).", "rev-vdW-DF2 relaxation of a slab in our DFT code (96 atoms): 58 s on 16 vCPUs (AMD EPYC).", "rev-vdW-DF2 single point on a slab in our DFT code, with a search for lower electronic states, 3 runs (96 to 110 atoms): 30 to 661 s each on 16 vCPUs (AMD EPYC).", "r²SCAN+rVV10 single point on a slab in our DFT code, with a search for lower electronic states, 2 runs (96 to 110 atoms): 206 to 420 s each on 16 vCPUs (AMD EPYC).", "optB88-vdW single point on a slab in our DFT code, with a search for lower electronic states, 2 runs (96 to 110 atoms): 52 to 121 s each on 16 vCPUs (AMD EPYC).", "RPBE single point on a slab in our DFT code, with a search for lower electronic states, 2 runs (96 to 110 atoms): 39 to 77 s each on 16 vCPUs (AMD EPYC).", "searches for saddles and their ends with a learned potential, and not DFT (110 atoms): 20 s on one shared H100.", "rev-vdW-DF2 force constants of an adsorbate by finite differences in our DFT code, 3 runs (110 atoms): 764 to 1,416 s each on 16 vCPUs (AMD EPYC)."]}